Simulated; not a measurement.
{"formula": "Ba6PtRu2O12Cl2", "space_group": "P-3m1", "property": "magnetic ordering temperature, exchange couplings and magnons", "method": {"name": "r²SCAN fit to collinear orders' energies, with a classical Monte Carlo", "program": "The DFT code and UppASD 6.0.2", "known_error": "On insulators in our tests, it came within a quarter of the measured ordering temperature for 8 of 17, and was mostly too high."}, "notes": ["These values belong to the calculated collinear order, which may well not be the real one, and another order would have others.", "The couplings are from the energies of collinear orders, with the relaxed crystal held. 11 runs were made, in cells of up to 46 atoms. The k-meshes have 12 to 36 points.", "The model leaves out anisotropy, which can hold a collinear order against a small gain.", "The Curie–Weiss temperature is much rougher than an ordering temperature, and can have the wrong sign where couplings compete.", "A coupling's neighbours are the number of such pairs that an atom of its first site has, on average.", "With the same couplings, quantum spins S would have mean-field and Curie–Weiss temperatures (S + 1)/S times as large as these classical ones.", "The values leave out spin–orbit coupling.", "The remaining notes are on the crystal's structure and ground state.", "The magnetic orders were compared without spin–orbit coupling, which is strong on Ru, and can change which is lowest.", "r²SCAN can choose the wrong magnetic order, or give one to a crystal that really has none."], "caution": "Some of these results are doubtful; see the notes after them.", "structure": {"cell": {"a": 5.825, "c": 15.143}, "sites": [["Ba", "2d", "1/3", "2/3", 0.081], ["Ba", "2d", "1/3", "2/3", 0.3644], ["Ba", "2d", "1/3", "2/3", 0.7863], ["Pt", "1a", 0, 0, 0], ["Ru", "2c", 0, 0, 0.1816], ["O", "6i", 0.1517, 0.8483, 0.9133], ["O", "6i", 0.1609, 0.8391, 0.2424], ["Cl", "2d", "1/3", "2/3", 0.5775]], "relaxed_in": "r²SCAN", "starting_structure": "a measured one from the Crystallography Open Database"}, "values": {"neel_temperature_K": null, "mean_field_temperature_K": null, "curie_weiss_temperature_K": -47, "model_keeps_the_order": false, "magnon_bandwidth_meV": null, "mean_spins_with_what_they_induce_μB": {"Ru": 3.0}, "chief_couplings": [{"pair": "Ru–Ru", "distance_Å": 5.5, "neighbours": 1, "spins": "parallel", "J_meV": 1.83}, {"pair": "Ru–Ru", "distance_Å": 5.83, "neighbours": 6, "spins": "67% opposed", "J_meV": -2.37}, {"pair": "Ru–Ru", "distance_Å": 8.01, "neighbours": 6, "spins": "67% opposed", "J_meV": 0.04}, {"pair": "Ru–Ru", "distance_Å": 9.64, "neighbours": 1, "spins": "opposed", "J_meV": -0.01}]}, "ground_state": {"method": "r²SCAN", "program": "dft", "energy_above_hull_meV_per_atom": 1, "magnetic_order": "antiferromagnetic"}, "notes_on_the_results": {"notes": ["They are fitted to E = −Σ J e·e over pairs of unit vectors, so a positive J favours parallel spins. There are 4 couplings, out to 9.6 Å, which take in those of longer bonds. The fit misses the energies by 0.00 meV per spin, where those energies span 11 meV per spin.", "All of one atom's couplings add up to: Ru +6.51 meV. In such a sum each counts as positive where it favours this order. In the model, parallel spins lie 9.4 meV per spin above this order, with the structure held.", "Cooled in UppASD, the model ends in a spiral or canted state, 1.2 meV per spin below this order. That gain is 26.4% of the cooled state's energy. In that state the Ru–Ru pairs at 5.83 Å that are parallel in this order have a mean cosine of −0.50, and the Ru–Ru pairs at 5.83 Å that are opposed in this order have a mean cosine of −0.50.", "In a classical Monte Carlo (UppASD) the cooled state orders at 14 K, against 34 K in mean field. Since that state isn't the collinear order that was calculated, neither of its temperatures is given as a value. In one direction its order has next to no stiffness, since its layers or chains are hardly coupled or since couplings cancel, and a lone layer or chain of such spins never quite orders. So the Monte Carlo's figure is only an estimate: the temperature at which the order spreads across the finite sample that was simulated, or across one of its layers. Whether and where the real crystal orders would depend on its anisotropy and on quantum fluctuations, which are left out.", "The remaining notes are on the crystal's structure and ground state.", "A non-collinear magnetic order, of which none was calculated, is likely to be lower.", "Without a U, the gap in r²SCAN of a compound with moments on an open d shell can be several times too narrow."]}, "run_times": {"this_property": ["r²SCAN single point, 9 runs (46 atoms, spin-polarised): from 13 s (16 k-points) to 27 s (15 k-points) on 16 vCPUs (AMD EPYC), summing to 2.9 min.", "r²SCAN single point, 2 runs (23 atoms, 36 k-points, spin-polarised): 27 to 39 s each on 4 vCPUs (AMD EPYC).", "UppASD, classical Heisenberg Monte Carlo temperature scan with the model's ground state (4 spins and 28 couplings per cell, supercells of some thousands of spins): 61 s on 16 vCPUs (AMD EPYC).", "Together these used 67 vCPU-minutes."]}}